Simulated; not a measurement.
{"formula": "SrZr4Se8", "space_group": "R-3m", "property": "surface energy and work function", "of": {"face": "(1 0 -1 1)", "terminations": ["2 Se, with 2 Zr at 1.49 Å beneath it as cut", "2 Se, with SrZr2 at 1.52 Å beneath it as cut"]}, "method": {"name": "r²SCAN+rVV10 on a slab", "program": "dft", "known_error": "In our r²SCAN tests, work functions were 0.2 eV too low on average and up to 0.7 (37 faces of 16 crystals), and five elements' mean surface energies within 21% of measurement; compounds' are untested."}, "notes": ["Those differ slightly, which adds to the error of any difference between the runs, and can by itself fail a check.", "The surface stress is rough: in our test on one face of a metal, it went from 0.8 to 1.9 N/m with the mesh and the thickness.", "The cut parts a slightly buckled plane of atoms, and a face that ends in the whole plane can have very different values.", "The cut breaks 7.0 Zr–Se (2.68 to 2.73 Å) and 3.5 Sr–Se (3.01 Å) bonds per nm², for the two new faces together.", "The slab's two sides differ, so its energy and stress are their means, and any pair of numbers is in the order of the terminations.", "The slab is bare and stoichiometric. A learned potential (PET-OMat) chose its cut and starting positions, from which r²SCAN+rVV10 relaxed it, with its middle held. A reconstruction may have been missed, and no other thickness was tried."], "caution": "Some of these results are doubtful; see the notes after them.", "values": {"mean_surface_energy_J_per_m2": 0.7, "work_function_eV": [5.19, 4.28], "mean_tensile_surface_stress_averaged_over_directions_N_per_m": 1.0, "outer_atoms_move_out_from_slab_middle_A": [{"Se": 0.21}, {"Se": {"least": -0.1, "greatest": 0.08}}]}, "structure": {"cell": {"a": 7.556, "c": 21.859}, "sites": [["Sr", "3a", 0, 0, 0], ["Zr", "3b", 0, 0, 0.5], ["Zr", "9d", 0.5, 0, 0.5], ["Se", "6c", 0, 0, 0.2393], ["Se", "18h", 0.1636, 0.8364, 0.5737]], "relaxed_in": "r²SCAN+rVV10", "starting_structure": "a calculated one from the Alexandria database", "slab": {"atoms": 26, "thickness_A": 12.5, "surface_cell": {"a": 7.56, "b": 8.49, "gamma": 116.4}}}, "ground_state": {"method": "r²SCAN+rVV10", "program": "dft", "energy_above_hull_meV_per_atom": 8, "magnetic_order": "none"}, "notes_on_the_results": {"notes": ["Relaxing moves Se atoms by up to 1.9 Å, so the values are of a face that has rearranged, and may no longer end as it was cut."]}, "run_times": {"this_property": ["The learned potential PET-OMat, first guess at the structure, which DFT may not use (13 atoms): 11 s on 4 vCPUs (AMD EPYC).", "The learned potential PET-OMat, screening and relaxations of candidate slabs, 3 runs (at most 112 atoms): from 72 s (1 face) to 6.0 min (13 faces) on 16 vCPUs (AMD EPYC), summing to 8.6 min.", "r²SCAN+rVV10 relaxation in a fixed cell (26 atoms, 25 k-points, cell with vacuum, 3 steps): 3.7 min on 16 vCPUs (Intel Xeon).", "r²SCAN+rVV10 single point (26 atoms, 64 k-points, cell with vacuum): 89 s on 16 vCPUs (Intel Xeon).", "r²SCAN+rVV10 single point, 4 runs: from 40 s (13 atoms, 576 k-points) to 2.5 min (52 atoms, 40 k-points, cell with vacuum) on 16 vCPUs (Intel Xeon), summing to 6.1 min.", "r²SCAN+rVV10 relaxation in a fixed cell, 3 runs (cell with vacuum): from 50 s (26 atoms, 25 k-points, 9 steps) to 1.7 min (26 atoms, 25 k-points, 6 steps) on 16 vCPUs, summing to 3.9 min.", "r²SCAN+rVV10 single point (26 atoms, 360 k-points): 2.6 min on 16 vCPUs (AMD EPYC).", "r²SCAN+rVV10 single point, 2 runs (13 atoms): 2.1 min (704 k-points) and 2.7 min (672 k-points) on 4 vCPUs.", "Together these used 7.4 vCPU-hours.", "These runs were for 4 cuts of its faces together."]}}